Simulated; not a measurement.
{"formula": "Ca2Au4ZnGe3", "space_group": "P-4m2", "property": "plasma frequency and Fermi velocity", "method": {"name": "r²SCAN", "program": "The DFT code and BoltzTraP2 26.3.1", "known_error": "In our tests on 28 metals, its plasma frequencies missed the measured ones by 13% in the median and were mostly too high, most of all in the magnets Fe and FeSn, at 1.7 and 2.6 times the measured."}, "notes": ["BoltzTraP2 interpolated the bands from 654 irreducible k-points. The sums over the Fermi surface are at 300 K, without spin–orbit coupling. The plasma frequency is Drude's, unscreened. All electrons are taken to have one mean free path λ, which isn't calculated. Correlations that make electrons heavier are left out."], "values": {"plasma_frequency_eV": 5.18, "rms_fermi_velocity_1e5_m_per_s": 7.58, "resistivity_times_mean_free_path_1e-16_ohm_m2": 14.4, "lowest_plasma_frequency_eV": 4.95, "highest_plasma_frequency_eV": 5.3, "resistivity_times_mean_free_path_along_best_axis_1e-16_ohm_m2": 13.1, "resistivity_times_mean_free_path_along_worst_axis_1e-16_ohm_m2": 17.9}, "structure": {"cell": {"a": 4.342, "c": 10.734}, "sites": [["Ca", "2g", 0, 0.5, 0.2444], ["Au", "1a", 0, 0, 0], ["Au", "1b", 0.5, 0.5, 0], ["Au", "2g", 0, 0.5, 0.6324], ["Zn", "1c", 0.5, 0.5, 0.5], ["Ge", "1d", 0, 0, 0.5], ["Ge", "2g", 0, 0.5, 0.8639]], "relaxed_in": "r²SCAN", "starting_structure": "a calculated one from the Alexandria database"}, "ground_state": {"method": "r²SCAN", "program": "dft", "energy_above_hull_meV_per_atom": 45, "magnetic_order": "none"}, "notes_on_the_results": {"notes": ["The plasma frequency is 5.30 eV in the ab plane and 4.95 along c, with a root mean square of 5.18. On their own k-mesh, these sums have 0.36 states per eV and atom at the Fermi level.", "The resistivity times λ is 13.1 × 10⁻¹⁶ Ω m² in the ab plane and 17.9 along c, with a harmonic mean of 14.4."]}, "run_times": {"this_property": ["r²SCAN single point with band energies (10 atoms, 256 k-points, bands at 50 k-points): 58 s on 4 vCPUs (Intel Xeon).", "r²SCAN single point with band energies, 6 runs (10 atoms, 256 k-points): from 15 s (bands at 105 k-points) to 34 s (bands at 320 k-points) on 16 vCPUs, summing to 2.5 min.", "BoltzTraP2, band interpolation and Boltzmann transport, 4 runs (10 atoms, 6 bands): from 7 s (50 irreducible k-points) to 12 s (252 irreducible k-points) on 4 vCPUs, summing to 39 s.", "Together these used 46 vCPU-minutes."]}}